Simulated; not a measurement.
{"formula": "BaYAgS3", "space_group": "P2_1/m", "property": "refractive index and optical absorption", "method": {"name": "r²SCAN+rVV10 by independent particles, moved to HSE06's gap, without excitons, local fields, phonons or spin–orbit coupling", "program": "dft", "known_error": "In our tests on 54 crystals with direct gaps over 1.2 eV, it missed the refractive index measured below the gap by 3% on average, while Abbe numbers were about a quarter too high, and absorption near the edge was often only half the measured."}, "notes": ["The onsets share the error of HSE06's gap. In our tests on 80 compounds of Cu or Ag, HSE06 missed the measured gap by 0.35 eV on average, and was usually too narrow.", "Coordinates of k are in the reciprocal axes of the conventional cell.", "The remaining notes are on the crystal's structure and ground state.", "r²SCAN+rVV10 puts Cu's and Ag's filled d levels too high, so such a compound's gap is typically 0.6 to 1.1 eV too narrow, and can close."], "caution": "Some of these results are doubtful; see the notes after them.", "structure": {"cell": {"a": 8.343, "b": 4.09, "c": 9.112, "beta": 106.06}, "sites": [["Ag", "2e", 0.0909, 0.25, 0.0912], ["Ba", "2e", 0.2081, 0.25, 0.7468], ["Y", "2e", 0.6768, 0.25, 0.6582], ["S", "2e", 0.1078, 0.25, 0.3718], ["S", "2e", 0.5486, 0.25, 0.3469], ["S", "2e", 0.7505, 0.25, 0.9719]], "relaxed_in": "r²SCAN+rVV10", "starting_structure": "a calculated one from the Open Quantum Materials Database"}, "values": {"refractive_index_at_long_wavelengths": 2.38, "electronic_permittivity": 5.65, "refractive_index_at_589_nm": 2.52, "refractive_index_at_589_nm_by_polarisation": {"at 26° from a": 2.5, "along b": 2.53, "at 42° from c": 2.54}, "birefringence_at_long_wavelengths": 0.034, "birefringence_at_589_nm": 0.042, "abbe_number": null, "onset_of_direct_absorption_at_1_per_μm_eV": 2.56, "onset_above_band_gap_eV": 0.6, "onset_of_direct_absorption_at_10_per_μm_eV": 3.76, "direct_absorption_at_589_nm_per_μm": 0.022, "efficiency_of_an_ideal_solar_cell_0.5_μm_thick_by_direct_absorption_percent": 7.7}, "ground_state": {"method": "r²SCAN+rVV10", "program": "dft", "energy_above_hull_meV_per_atom": 15, "magnetic_order": "none"}, "notes_on_the_results": {"notes": ["Every transition is moved up by 0.61 eV, which makes the least direct gap 2.03 eV, as in HSE06. The band gap in HSE06 is 1.96 eV, and without phonons nothing is absorbed between the two.", "The transition across r²SCAN+rVV10's least direct gap, at the zone-boundary point k = (0, 0, 0.5), is forbidden or nearly so: its Kane energy 2|p|²/m is under 0.01 eV. The first transition at that point whose mean Kane energy is 1 eV or more lies 1.68 eV higher.", "Direct absorption that is under 1 per μm, but can still matter in a thick piece, begins at the least direct gap of 2.03 eV.", "Some polarisation reaches 1 per μm at 2.51 eV, and at 3.05 eV all of them do, a spread of 0.54 eV. The first polarisation lies along b and the last at 13° from c, 90° apart. In between, the strongest absorption falls back to 1.7 per μm, at 2.74 eV.", "Up to 9 eV, the mean ε₂, smoothed by 0.1 eV, has peaks of 6.7 at 4.9 eV, 7.3 at 6.4 eV and 7.3 at 7.6 eV.", "Light of 589 nm lies above the direct gap, so the index there is the real part of a complex one, which we haven't tested and which can change fast with the wavelength. The mean index rises by 0.1500 from 656 to 486 nm, for an Abbe number of 10.2, which doesn't count, since the crystal absorbs at or near those wavelengths.", "Sunlight (AM1.5G) offers 15.5 mA/cm² above the band gap of 1.96 eV, of which a film 500 nm thick on a mirror, with no reflection at its front, absorbs 5.1 by direct transitions. With only the radiative loss of a perfect absorber with that gap, a film's efficiency would be 7.7%.", "The remaining notes are on the crystal's structure and ground state.", "The crystal lies 15 meV per atom above another structure of this formula, one from OQMD in space group Cmcm."]}, "run_times": {"this_property": ["HSE06 single point with band energies (12 atoms, 48 k-points, bands at 2 k-points): 24 s on 16 vCPUs (AMD EPYC).", "r²SCAN+rVV10 single point with independent-particle optics (12 atoms, 60 k-points, 30-point k-mesh for the optics, 133 bands, k·p interpolation between the k-points): 74 s on 4 vCPUs (AMD EPYC).", "r²SCAN+rVV10 single point with independent-particle optics (12 atoms, 60 k-points, 1 k-point for the optics, 39 empty bands): 28 s on 4 vCPUs (AMD EPYC).", "Together these used 13 vCPU-minutes."]}}